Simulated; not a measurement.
{"material": "AgMg(110) on SiC(10−10) (4H structure)", "family": "metal films on covalent crystals", "design": {"metal": "AgMg(110)", "substrate": "4H-SiC(10-10)"}, "interface": "AgMg(110) on SiC(10−10) (4H structure)", "metal_structure": "caesium chloride", "model": "A clean film on a clean face, at 0 K. It is strained to a common cell with at least six of its atoms to a layer, and never to a smaller one or a multiple of that, even where the two lattices match, so it usually meets the face at many different sites. The work of adhesion is the work to part them, or twice the metal's surface energy if that is less. The contact angle follows from it by the Young–Dupré equation.", "method": "r²SCAN+rVV10 with PAW at 450 eV, in the DFT code. The learned potential PET-MAD searched for the face's reconstruction and the film's placing, and DFT relaxed the lowest that it found, with the ceramic's lower half held and the film's outer layers rigid. There is no dipole correction. Each material's crystal and surface energy, and an insulator's band edges, were calculated once beforehand, and aren't among this design's timed runs.", "check_against_measurements": {"summary": "This method failed its check. The work of adhesion was compared with published wetting, mostly read at second hand. Nearly all is of liquid drops, whose works were divided by 0.78, the median ratio of the liquids' measured tensions to the calculated surface energies. On 27 pairs, changes were 0.65 J/m² off, where 0.45 was allowed and predicting none gives 0.61, and the values were 0.7 J/m² too high on average, perhaps because the measured faces were oxidised. Changes of metal on one crystal were 0.44 off, against 0.70, and changes of crystal 0.92, against 0.36. The angle was not scored, and the height and the barrier are unchecked. Only six of the listed crystals were compared, and no film of Sb, Bi or a compound.", "properties": {}}, "warnings": ["The film is perfectly ordered, and none of its elements is let gather at a face. Its contact angle is only formal."], "work_of_adhesion_J_per_m2": 2.18, "work_to_part_J_per_m2": 2.31, "work_to_part_before_sides_relax_J_per_m2": 3.02, "work_to_part_by_PET_MAD_J_per_m2": 2.15, "given_back_as_sides_relax_J_per_m2": {"film": 0.25, "ceramic": 0.46}, "contact_angle_degrees": 0, "metal_surface_energy_J_per_m2": 1.09, "ceramic_surface_energy_mean_of_both_faces_J_per_m2": 3.38, "first_layer_above_highest_ceramic_atom_angstrom": 1.76, "first_layer_to_nearest_ceramic_atom": {"Ag–Si": {"least_angstrom": 2.49, "mean_angstrom": 2.71, "film_atoms": 6, "film_atoms_near_the_least": 4, "near_means_within_angstrom": 0.35}, "Ag–C": {"least_angstrom": 2.43, "mean_angstrom": 3.02, "film_atoms": 6, "film_atoms_near_the_least": 2, "near_means_within_angstrom": 0.35}, "Mg–Si": {"least_angstrom": 2.65, "mean_angstrom": 2.8, "film_atoms": 6, "film_atoms_near_the_least": 5, "near_means_within_angstrom": 0.35}, "Mg–C": {"least_angstrom": 2.17, "mean_angstrom": 2.53, "film_atoms": 6, "film_atoms_near_the_least": 4, "near_means_within_angstrom": 0.35}}, "in_the_top_angstrom_of_a_cell_of_the_bare_face": "3 C and 3 Si", "area_angstrom2": 92.9, "film_principal_strains": [0.0207, -0.008], "angle_as_laid_between_film_shortest_in_plane_bond_and_face_shortest_repeat_degrees": 36.0, "k_mesh": [3, 3, 1], "electron_barrier_with_HSE06_edges_eV": 1.81, "ceramic_HSE06_gap_on_its_mesh_eV": 3.14, "barrier_range_over_the_middle_atoms_eV": 0.76, "barrier_definition": "The bulk's HSE06 conduction edge, lined up on the electrostatic potential at the slab's middle atoms, less the slab's r²SCAN+rVV10 Fermi level. The range is the span of those atoms' line-ups. That span is between single sites of a thin, relaxed slab, and isn't the mean's error. In 173 test designs the innermost atoms alone moved the mean by at most about 0.25 eV.", "bulk_HSE06_and_r2SCAN_edges_seconds_on_16_CPUs": 20, "crystals": ["SiC is indexed in P63mc, with a = 3.075 Å, c = 10.067 Å, as DFT relaxed it. It started from the Materials Project's entry mp-11714, which PET-MAD relaxed first.", "AgMg is indexed in Pm-3m, with a = 3.288 Å, as DFT relaxed it. It started from the Crystallography Open Database's entry 1509456, which PET-MAD relaxed first."], "structure_relaxed_by_PET_MAD": {"cell_angstrom": [[9.224, 0.0, 0.0], [0.0, 10.067, 0.0], [0.0, 0.0, 29.486]], "elements": ["Si", "Si", "Si", "C", "C", "C", "Si", "Si", "Si", "Si", "Si", "Si", "C", "C", "C", "C", "C", "C", "Si", "Si", "Si", "C", "C", "C", "Si", "Si", "Si", "C", "C", "C", "Si", "Si", "Si", "Si", "Si", "Si", "C", "C", "C", "C", "C", "C", "Si", "Si", "Si", "C", "C", "C", "Si", "Si", "Si", "C", "C", "C", "Si", "Si", "Si", "Si", "Si", "Si", "C", "C", "C", "C", "C", "C", "Si", "Si", "Si", "C", "C", "C", "Si", "Si", "Si", "C", "C", "C", "Si", "Si", "Si", "Si", "Si", "Si", "C", "C", "C", "C", "C", "C", "Si", "Si", "Si", "C", "C", "C", "Mg", "Mg", "Mg", "Mg", "Mg", "Mg", "Ag", "Ag", "Ag", "Ag", "Ag", "Ag", "Mg", "Mg", "Mg", "Mg", "Mg", "Mg", "Ag", "Ag", "Ag", "Ag", "Ag", "Ag", "Mg", "Mg", "Mg", "Mg", "Mg", "Mg", "Ag", "Ag", "Ag", "Ag", "Ag", "Ag", "Mg", "Mg", "Mg", "Mg", "Mg", "Mg", "Ag", "Ag", "Ag", "Ag", "Ag", "Ag"], "positions_angstrom": [[1.537, 7.661, 5.551], [4.612, 7.661, 5.551], [7.687, 7.661, 5.551], [1.537, 9.376, 5.5], [4.612, 9.376, 5.5], [7.687, 9.376, 5.5], [9.224, 0.084, 6.136], [3.075, 0.084, 6.136], [6.149, 0.084, 6.136], [0.0, 4.964, 6.415], [3.075, 4.964, 6.415], [6.15, 4.964, 6.415], [0.0, 1.916, 6.32], [3.075, 1.916, 6.32], [6.15, 1.916, 6.32], [0.0, 6.797, 6.117], [3.075, 6.797, 6.117], [6.15, 6.797, 6.117], [1.538, 2.467, 7.105], [4.612, 2.467, 7.105], [7.687, 2.467, 7.105], [1.538, 4.372, 7.177], [4.612, 4.372, 7.177], [7.687, 4.372, 7.177], [0.0, 7.592, 8.034], [3.075, 7.592, 8.034], [6.149, 7.592, 8.034], [0.0, 9.459, 8.021], [3.075, 9.459, 8.021], [6.149, 9.459, 8.021], [1.537, 0.012, 8.9], [4.612, 0.012, 8.9], [7.687, 0.012, 8.9], [1.537, 5.043, 8.969], [4.612, 5.043, 8.969], [7.687, 5.043, 8.969], [1.537, 1.894, 8.959], [4.612, 1.894, 8.959], [7.687, 1.894, 8.959], [1.537, 6.922, 8.884], [4.612, 6.922, 8.884], [7.687, 6.922, 8.884], [0.0, 2.517, 9.816], [3.075, 2.517, 9.816], [6.149, 2.517, 9.816], [0.0, 4.41, 9.816], [3.075, 4.41, 9.816], [6.149, 4.41, 9.816], [1.544, 7.574, 10.706], [4.613, 7.572, 10.725], [7.682, 7.574, 10.706], [1.536, 9.456, 10.705], [4.613, 9.454, 10.706], [7.69, 9.456, 10.706], [9.225, 0.011, 11.603], [3.073, 0.006, 11.594], [6.151, 0.006, 11.594], [-0.0, 5.044, 11.613], [3.073, 5.054, 11.609], [6.151, 5.054, 11.609], [0.001, 1.898, 11.596], [3.082, 1.895, 11.601], [6.144, 1.895, 11.6], [0.001, 6.929, 11.557], [3.07, 6.937, 11.598], [6.157, 6.937, 11.597], [1.543, 2.535, 12.452], [4.613, 2.541, 12.47], [7.682, 2.536, 12.451], [1.545, 4.42, 12.481], [4.612, 4.426, 12.482], [7.679, 4.42, 12.481], [3.058, 7.55, 13.45], [6.169, 7.55, 13.449], [-0.0, 7.546, 13.359], [3.069, 9.449, 13.385], [6.156, 9.449, 13.386], [9.224, 9.447, 13.404], [1.548, 10.042, 14.309], [4.612, 10.053, 14.257], [7.676, 10.043, 14.312], [1.546, 5.082, 14.294], [4.613, 5.121, 14.265], [7.678, 5.082, 14.293], [1.544, 1.872, 14.227], [4.613, 1.894, 14.272], [7.681, 1.873, 14.223], [1.503, 6.93, 14.262], [4.614, 6.958, 14.257], [7.724, 6.929, 14.263], [9.224, 2.592, 14.98], [3.047, 2.596, 15.065], [6.18, 2.597, 15.061], [9.224, 4.407, 15.064], [3.098, 4.447, 15.141], [6.126, 4.447, 15.141], [9.259, 10.745, 17.06], [13.846, 10.805, 16.907], [9.242, 14.115, 17.204], [13.849, 14.162, 16.917], [9.228, 17.26, 16.017], [13.857, 17.744, 16.312], [11.577, 12.335, 17.462], [6.921, 12.316, 17.448], [11.646, 15.852, 17.088], [6.83, 15.85, 17.086], [11.372, 19.161, 16.841], [7.099, 19.204, 16.862], [11.612, 10.609, 19.455], [6.904, 10.614, 19.458], [11.495, 14.225, 19.433], [7.011, 14.216, 19.426], [11.592, 17.5, 19.317], [6.923, 17.499, 19.314], [9.255, 12.35, 19.374], [13.866, 12.492, 19.343], [9.252, 16.123, 18.948], [13.866, 15.835, 19.191], [9.252, 19.093, 19.29], [13.871, 19.002, 18.97], [9.264, 10.748, 21.662], [13.876, 10.748, 21.662], [9.264, 14.104, 21.662], [13.876, 14.104, 21.662], [9.264, 17.46, 21.662], [13.876, 17.46, 21.662], [11.57, 12.426, 21.662], [6.958, 12.426, 21.662], [11.57, 15.782, 21.662], [6.958, 15.782, 21.662], [11.57, 19.137, 21.662], [6.958, 19.137, 21.662], [11.57, 10.748, 23.986], [6.958, 10.748, 23.986], [11.57, 14.104, 23.986], [6.958, 14.104, 23.986], [11.57, 17.46, 23.986], [6.958, 17.46, 23.986], [9.264, 12.426, 23.986], [13.876, 12.426, 23.986], [9.264, 15.782, 23.986], [13.876, 15.782, 23.986], [9.264, 19.137, 23.986], [13.876, 19.137, 23.986]]}, "structure_relaxed_by_DFT": {"cell_angstrom": [[9.224, 0.0, 0.0], [0.0, 10.067, 0.0], [0.0, 0.0, 29.486]], "elements": ["Si", "Si", "Si", "C", "C", "C", "Si", "Si", "Si", "Si", "Si", "Si", "C", "C", "C", "C", "C", "C", "Si", "Si", "Si", "C", "C", "C", "Si", "Si", "Si", "C", "C", "C", "Si", "Si", "Si", "Si", "Si", "Si", "C", "C", "C", "C", "C", "C", "Si", "Si", "Si", "C", "C", "C", "Si", "Si", "Si", "C", "C", "C", "Si", "Si", "Si", "Si", "Si", "Si", "C", "C", "C", "C", "C", "C", "Si", "Si", "Si", "C", "C", "C", "Si", "Si", "Si", "C", "C", "C", "Si", "Si", "Si", "Si", "Si", "Si", "C", "C", "C", "C", "C", "C", "Si", "Si", "Si", "C", "C", "C", "Mg", "Mg", "Mg", "Mg", "Mg", "Mg", "Ag", "Ag", "Ag", "Ag", "Ag", "Ag", "Mg", "Mg", "Mg", "Mg", "Mg", "Mg", "Ag", "Ag", "Ag", "Ag", "Ag", "Ag", "Mg", "Mg", "Mg", "Mg", "Mg", "Mg", "Ag", "Ag", "Ag", "Ag", "Ag", "Ag", "Mg", "Mg", "Mg", "Mg", "Mg", "Mg", "Ag", "Ag", "Ag", "Ag", "Ag", "Ag"], "positions_angstrom": [[1.537, 7.661, 5.551], [4.612, 7.661, 5.551], [7.687, 7.661, 5.551], [1.537, 9.376, 5.5], [4.612, 9.376, 5.5], [7.687, 9.376, 5.5], [9.224, 0.084, 6.136], [3.075, 0.084, 6.136], [6.149, 0.084, 6.136], [0.0, 4.964, 6.415], [3.075, 4.964, 6.415], [6.15, 4.964, 6.415], [0.0, 1.916, 6.32], [3.075, 1.916, 6.32], [6.15, 1.916, 6.32], [0.0, 6.797, 6.117], [3.075, 6.797, 6.117], [6.15, 6.797, 6.117], [1.538, 2.467, 7.105], [4.612, 2.467, 7.105], [7.687, 2.467, 7.105], [1.538, 4.372, 7.177], [4.612, 4.372, 7.177], [7.687, 4.372, 7.177], [0.0, 7.592, 8.034], [3.075, 7.592, 8.034], [6.149, 7.592, 8.034], [0.0, 9.459, 8.021], [3.075, 9.459, 8.021], [6.149, 9.459, 8.021], [1.537, 0.012, 8.9], [4.612, 0.012, 8.9], [7.687, 0.012, 8.9], [1.537, 5.043, 8.969], [4.612, 5.043, 8.969], [7.687, 5.043, 8.969], [1.537, 1.894, 8.959], [4.612, 1.894, 8.959], [7.687, 1.894, 8.959], [1.537, 6.922, 8.884], [4.612, 6.922, 8.884], [7.687, 6.922, 8.884], [0.0, 2.517, 9.816], [3.075, 2.517, 9.816], [6.149, 2.517, 9.816], [0.0, 4.41, 9.816], [3.075, 4.41, 9.816], [6.149, 4.41, 9.816], [1.544, 7.57, 10.7], [4.613, 7.567, 10.717], [7.683, 7.57, 10.7], [1.536, 9.451, 10.701], [4.613, 9.448, 10.702], [7.69, 9.451, 10.701], [9.226, 0.008, 11.598], [3.074, 0.0, 11.588], [6.153, 0.0, 11.588], [0.001, 5.045, 11.605], [3.075, 5.05, 11.601], [6.151, 5.051, 11.601], [0.001, 1.894, 11.592], [3.082, 1.888, 11.601], [6.143, 1.888, 11.601], [0.002, 6.928, 11.552], [3.07, 6.931, 11.59], [6.157, 6.931, 11.589], [1.542, 2.532, 12.443], [4.613, 2.53, 12.469], [7.684, 2.532, 12.441], [1.546, 4.415, 12.469], [4.614, 4.415, 12.473], [7.681, 4.415, 12.469], [3.065, 7.545, 13.432], [6.166, 7.545, 13.431], [0.003, 7.551, 13.349], [3.068, 9.44, 13.374], [6.161, 9.44, 13.374], [9.227, 9.445, 13.39], [1.547, 10.043, 14.303], [4.614, 10.026, 14.245], [7.683, 10.044, 14.303], [1.553, 5.073, 14.268], [4.615, 5.117, 14.246], [7.676, 5.074, 14.268], [1.542, 1.874, 14.221], [4.613, 1.871, 14.29], [7.684, 1.874, 14.216], [1.51, 6.923, 14.252], [4.616, 6.948, 14.246], [7.721, 6.923, 14.252], [9.223, 2.597, 14.972], [3.046, 2.59, 15.051], [6.182, 2.59, 15.047], [9.227, 4.416, 15.043], [3.101, 4.442, 15.115], [6.128, 4.441, 15.115], [9.256, 10.714, 16.941], [13.852, 10.807, 16.863], [9.249, 14.124, 17.187], [13.848, 14.178, 16.884], [9.232, 17.148, 16.004], [13.861, 17.711, 16.311], [11.579, 12.37, 17.422], [6.923, 12.363, 17.408], [11.649, 15.844, 17.033], [6.832, 15.827, 17.038], [11.403, 19.192, 16.723], [7.08, 19.217, 16.73], [11.605, 10.598, 19.357], [6.903, 10.605, 19.359], [11.479, 14.242, 19.368], [7.025, 14.234, 19.368], [11.592, 17.524, 19.202], [6.915, 17.522, 19.199], [9.256, 12.292, 19.278], [13.864, 12.49, 19.298], [9.251, 16.144, 18.921], [13.864, 15.852, 19.138], [9.252, 19.111, 19.197], [13.869, 19.046, 18.986], [9.258, 10.754, 21.564], [13.87, 10.754, 21.564], [9.258, 14.11, 21.564], [13.87, 14.11, 21.564], [9.258, 17.465, 21.564], [13.87, 17.465, 21.564], [11.564, 12.432, 21.565], [6.952, 12.432, 21.565], [11.564, 15.787, 21.565], [6.952, 15.787, 21.565], [11.564, 19.143, 21.565], [6.952, 19.143, 21.565], [11.564, 10.754, 23.889], [6.952, 10.754, 23.889], [11.564, 14.11, 23.889], [6.952, 14.11, 23.889], [11.564, 17.465, 23.889], [6.952, 17.465, 23.889], [9.258, 12.432, 23.889], [13.87, 12.432, 23.889], [9.258, 15.787, 23.889], [13.87, 15.787, 23.889], [9.258, 19.143, 23.889], [13.87, 19.143, 23.889]]}, "work_of_adhesion_is_capped": "The calculated work to part is larger than the metal's own work of cohesion, so the work of adhesion is the latter. The work to part is the interface's, and a margin of under about 0.1 J/m² doesn't settle which would break first.", "run_times": ["search of a film's placings with PET-MAD (144 atoms): 97 s on 16 vCPUs (AMD EPYC).", "r²SCAN+rVV10 relaxation of a slab, 5 runs (48 to 144 atoms): 63 to 381 s each on 16 vCPUs (Intel Xeon).", "r²SCAN+rVV10 levels of a slab (144 atoms): 210 s on 16 vCPUs (Intel Xeon)."]}